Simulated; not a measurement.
{"material": "amorphous Ge₉Te₆₃Se₂₈", "family": "selector and phase-change alloys", "design": {"base": "Te", "second": "Ge", "second_percent": 9, "third": "Se", "third_percent": 28, "fourth": null, "fourth_percent": 0}, "nominal_atomic_percent": {"Ge": 9.0, "Se": 28.0, "Te": 63.0}, "method": "One cell of this glass, which learned potentials quenched from the melt and DFT then relaxed. One cell's values scatter about the glass's. The melts were cooled under a load, which was chosen to bring six trial glasses near their measured densities. So fast a quench leaves more disorder than a real glass has, and the composition may really crystallise or unmix. VASP then calculated the cells in r²SCAN+rVV10 at one k-point, without spin. A cell counts as relaxed if no force is over 0.15 eV/Å. A learned potential proposes how the ions follow a strain or a field, and directions in which it slides are pinned. That can leave one cell's modulus a fifth too high. The moduli are Voigt's averages, an upper bound. Neighbours are counted within 0.4 Å of the sum of their covalent radii but not across four-membered rings, and their means are over the atoms. The mean bond length averages each kind of bond's median. The formation energy is from the elements' crystals and molecules, whose runs had their own cutoff and k-meshes, with no correction. The electrons' responses are plain r²SCAN's. The spectrum is of independent electrons on a finer mesh, with the empty bands raised by HSE06's shift. Tauc's line is fitted where α is 100,000 to 400,000 per cm. The index is at 1550 nm, from that spectrum alone. The index leaves out the defects' absorption, below the Tauc gap or under 0.25 eV in r²SCAN. A nearly gapless cell's index can be a fifth from the others'.", "check_against_measurements": {"summary": "Against measurements on chalcogenide films and glasses, this method's mean error, and its root-mean-square error in a change, were: density 3% low and 4% (32 cases, and 1 with no value); Young's modulus 14% low and 20% (32 cases); index 7% high and 11% (18 cases); dielectric constant κ 4% high and 24% (8 cases, and 2 with no value); Tauc gap 22% low and 29% (27 cases). Over amorphous materials of all sorts, they were 1% high and 2% for 50 bond lengths, and 1% high and 13% for 53 coordination numbers. Between like materials the Tauc gap did no better than predicting no change. There were too few cases to judge dielectric constant κ. No formation energy or thermal conductivity was compared.", "properties": {"density": {"bar": "met", "least_change_taken_as_resolved": "10%"}, "Young's modulus": {"bar": "missed, with an error in a change of 20%, against a bar of 13% and 44% for predicting no change", "least_change_taken_as_resolved": "22%"}, "refractive index": {"bar": "missed, with an error in a change of 11%, against a bar of 3.5% and 22% for predicting no change", "least_change_taken_as_resolved": "13%"}, "mean bond length": {"bar": "missed, with an error in a change of 2.7% among films, against a bar of 2% and 22% for predicting no change", "least_change_taken_as_resolved": "4%"}, "mean coordination number": {"bar": "missed, with an error in a change of 13% (15% among films), against a bar of 10% and 69% for predicting no change", "least_change_taken_as_resolved": "17%"}}, "failed": {"Tauc gap, between like materials": "an error in a change of 29%, against a bar of 9% and 24% for predicting no change"}}, "atoms_in_the_cell": {"Ge": 9, "Se": 28, "Te": 63}, "density_g_per_cm3": 5.268, "youngs_modulus_gpa": 18.639, "mean_coordination": 2.34, "mean_bond_length_angstrom": 2.655, "formation_energy_ev_per_atom": 0.044, "bulk_modulus_gpa": 15.153, "shear_modulus_gpa": 7.196, "failures": [], "structure_from_the_learned_potential": {"cubic_cell_side_angstrom": 15.011, "positions_angstrom": {"Ge": [[0.499, 12.194, 3.187], [6.179, 9.745, 13.883], [13.709, 12.592, 12.189], [12.944, 9.894, 4.464], [6.258, 7.227, 0.697], [9.232, 8.049, 2.874], [8.179, 10.422, 11.184], [12.467, 4.69, 14.176], [0.36, 8.888, 1.714]], "Se": [[10.959, 12.304, 6.916], [2.861, 12.002, 3.546], [14.988, 14.182, 6.741], [7.845, 9.24, 4.543], [4.652, 5.465, 10.328], [6.305, 11.139, 9.976], [11.908, 6.719, 0.229], [5.824, 9.516, 1.216], [10.282, 9.81, 1.66], [2.348, 8.459, 2.861], [10.701, 3.028, 14.503], [8.261, 10.793, 13.524], [12.51, 8.778, 6.548], [0.168, 7.79, 14.606], [8.66, 14.832, 14.495], [14.37, 13.801, 14.122], [6.139, 7.41, 13.309], [14.844, 11.147, 1.19], [10.765, 6.763, 4.187], [8.503, 6.57, 1.164], [13.432, 8.146, 2.9], [6.084, 14.523, 9.511], [9.89, 11.769, 10.293], [0.173, 7.803, 8.631], [12.225, 5.15, 11.834], [14.785, 11.184, 5.179], [0.164, 2.738, 3.389], [14.428, 3.764, 14.921]], "Te": [[13.131, 0.029, 5.082], [2.135, 2.884, 7.297], [5.441, 8.505, 4.41], [4.134, 2.538, 3.973], [2.208, 2.729, 1.82], [12.237, 1.326, 11.907], [1.013, 6.31, 10.531], [12.258, 1.409, 0.721], [11.266, 6.033, 8.804], [11.054, 14.127, 14.318], [10.713, 4.24, 3.288], [8.301, 3.826, 11.681], [1.515, 1.667, 12.183], [14.252, 5.065, 2.859], [2.419, 5.771, 2.19], [8.502, 0.089, 5.419], [8.051, 3.665, 3.959], [14.54, 6.08, 5.512], [8.583, 1.065, 11.462], [8.28, 7.844, 10.597], [0.711, 0.882, 8.508], [5.16, 5.216, 1.88], [10.644, 1.1, 2.953], [8.189, 4.487, 8.974], [6.238, 1.64, 6.138], [2.062, 8.129, 6.893], [12.997, 14.289, 10.266], [5.634, 12.765, 0.982], [14.678, 14.649, 2.806], [14.461, 3.802, 6.967], [2.173, 4.222, 13.228], [2.674, 12.135, 8.062], [4.436, 11.089, 12.451], [11.402, 1.577, 7.959], [5.305, 6.299, 6.255], [5.346, 1.917, 14.855], [7.949, 5.7, 5.891], [8.233, 13.422, 1.721], [7.562, 12.666, 4.711], [2.675, 7.468, 14.124], [9.595, 8.271, 8.193], [3.879, 9.654, 8.324], [10.411, 7.455, 13.211], [0.381, 10.878, 11.316], [5.499, 3.756, 8.645], [5.101, 14.603, 13.331], [2.776, 11.347, 14.678], [2.165, 13.058, 10.788], [11.182, 4.084, 6.756], [8.571, 11.614, 8.045], [11.715, 11.109, 13.029], [10.779, 11.196, 3.739], [12.664, 10.85, 8.042], [4.897, 4.119, 12.552], [12.345, 8.691, 11.72], [3.994, 0.771, 10.851], [8.862, 0.644, 8.711], [2.814, 8.291, 11.463], [4.819, 14.402, 7.284], [13.878, 3.401, 10.918], [2.013, 14.032, 13.872], [5.126, 0.264, 2.516], [3.189, 14.407, 4.394]]}}, "structure_relaxed_by_dft": {"cubic_cell_side_angstrom": 15.091, "positions_angstrom": {"Ge": [[0.568, 12.249, 3.115], [6.154, 9.946, 13.881], [13.72, 12.641, 12.09], [13.009, 9.948, 4.425], [6.209, 7.45, 0.72], [9.217, 8.185, 2.92], [8.11, 10.627, 11.081], [12.565, 4.367, 14.183], [0.237, 9.087, 1.581]], "Se": [[11.104, 12.444, 6.82], [2.934, 12.063, 3.452], [0.713, 14.408, 6.607], [7.823, 9.294, 4.62], [4.752, 5.73, 10.332], [6.318, 11.561, 9.898], [11.807, 6.402, 0.059], [5.784, 9.747, 1.165], [10.247, 9.913, 1.656], [2.291, 8.856, 2.668], [10.942, 2.59, 14.601], [8.27, 10.935, 13.45], [12.587, 8.869, 6.532], [0.01, 7.901, 14.6], [9.3, 14.289, 14.611], [14.478, 14.103, 13.846], [6.142, 7.575, 13.419], [14.736, 11.353, 1.139], [10.742, 6.939, 4.27], [8.345, 6.616, 1.364], [13.449, 8.233, 2.792], [5.461, 14.69, 9.921], [9.989, 11.839, 10.247], [0.335, 7.948, 8.564], [12.699, 4.758, 11.828], [14.909, 11.206, 5.078], [0.184, 2.874, 3.537], [14.636, 3.69, 14.995]], "Te": [[13.647, 0.036, 5.233], [2.3, 3.229, 7.399], [5.494, 8.368, 4.363], [4.094, 2.57, 4.128], [2.27, 3.03, 1.969], [11.479, 0.608, 11.745], [0.922, 6.306, 10.439], [12.542, 1.238, 1.017], [11.525, 6.482, 9.14], [11.608, 13.536, 0.149], [10.802, 4.351, 3.514], [8.095, 2.348, 11.984], [1.422, 2.002, 11.731], [14.235, 5.148, 3.055], [2.286, 6.093, 2.362], [8.33, 0.196, 5.265], [8.114, 3.707, 4.266], [14.615, 6.233, 5.645], [8.783, 14.775, 11.167], [7.961, 8.038, 10.543], [1.069, 1.037, 8.492], [4.994, 5.422, 1.835], [11.086, 1.223, 3.34], [8.314, 3.88, 9.749], [6.173, 1.717, 6.415], [2.282, 8.057, 6.884], [12.997, 14.147, 10.037], [5.678, 13.135, 0.785], [14.957, 14.776, 2.836], [14.653, 3.985, 7.175], [1.765, 4.419, 13.344], [2.61, 11.807, 7.902], [4.411, 11.248, 12.39], [11.348, 1.835, 7.734], [5.399, 6.326, 6.338], [5.259, 2.407, 0.018], [8.038, 5.591, 6.333], [8.245, 13.549, 1.82], [7.483, 12.747, 4.965], [2.482, 7.38, 14.201], [9.48, 8.135, 8.247], [4.133, 9.529, 8.352], [10.385, 7.317, 13.2], [0.321, 10.808, 11.441], [5.617, 3.824, 8.928], [5.326, 0.061, 13.554], [2.809, 11.73, 14.681], [2.05, 12.743, 10.451], [11.368, 4.532, 6.961], [8.664, 11.978, 7.941], [11.726, 11.29, 13.125], [10.763, 11.19, 3.843], [12.763, 10.95, 7.993], [4.678, 4.468, 12.7], [12.167, 8.657, 11.654], [4.462, 1.757, 11.208], [9.098, 0.21, 8.218], [2.726, 8.199, 11.513], [4.721, 14.638, 7.478], [13.699, 2.56, 11.063], [2.003, 14.239, 13.743], [5.366, 0.477, 2.543], [3.298, 14.585, 4.173]]}}, "run_times": ["melt and quench on a learned NEP in LAMMPS, and an anneal on PET-MAD-S 1.6, 6 runs (100 atoms): 930 to 1,749 s each on 4 vCPUs (AMD EPYC).", "r²SCAN+rVV10 relaxation in VASP, 6 runs (100 atoms): 880 to 2,850 s each on 16 vCPUs (AMD EPYC, Intel Xeon).", "a step, with no result, 3 runs: 69 to 236 s each on 16 vCPUs (AMD EPYC, Intel Xeon).", "r²SCAN+rVV10 elastic constants in VASP, 5 runs (100 atoms): 1,141 to 2,037 s each on 16 vCPUs (AMD EPYC, Intel Xeon).", "HSE06 levels in VASP, 3 runs (100 atoms): 210 to 324 s each on 16 vCPUs (AMD EPYC, Intel Xeon).", "r²SCAN optical spectrum in VASP, 3 runs (100 atoms): 576 to 1,051 s each on 16 vCPUs (AMD EPYC, Intel Xeon)."]}